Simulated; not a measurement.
{"formula": "C14H18Cl2N2O2", "space_group": "P-1", "property": "refractive index and optical absorption", "method": {"name": "r²SCAN+rVV10 by independent particles, moved to HSE06's gap, without excitons, local fields, phonons or spin–orbit coupling", "program": "dft", "known_error": "In our tests on three crystals of molecules or rare-gas atoms the refractive index was 6 to 9% too high, partly because their relaxed cells are denser than the measured ones."}, "notes": ["Local fields, which are strong in a molecule or a molecular ion, would lower the index most along its bonds, and can halve the birefringence, though they hardly changed a carbonate's.", "The onsets rest on HSE06's gap, which is too narrow in such crystals, and leave out excitons, which lower a real edge and so take back much of that error, or reverse it. In our two tests, that gap lay 0.3 and 0.4 eV above the measured edge of absorption.", "Coordinates of k are in the reciprocal axes of the conventional cell.", "The remaining notes are on the crystal's structure and ground state.", "In a crystal of molecules, the gap in r²SCAN+rVV10 was typically 35 to 45% narrower than by G₀W₀ in our tests."], "structure": {"cell": {"a": 5.084, "b": 6.743, "c": 10.247, "alpha": 99.83, "beta": 92.8, "gamma": 91.17}, "sites": [["C", "2i", 0.0018, 0.3397, 0.0707], ["C", "2i", 0.1365, 0.9527, 0.2888], ["C", "2i", 0.1914, 0.5152, 0.9109], ["C", "2i", 0.1943, 0.3555, 0.9801], ["C", "2i", 0.2029, 0.0931, 0.1947], ["C", "2i", 0.2325, 0.6221, 0.3622], ["C", "2i", 0.3089, 0.7697, 0.2743], ["H", "2i", 0.0221, 0.585, 0.3538], ["H", "2i", 0.0717, 0.0934, 0.7247], ["H", "2i", 0.1658, 0.0396, 0.3893], ["H", "2i", 0.1888, 0.8499, 0.8249], ["H", "2i", 0.2906, 0.6896, 0.1718], ["H", "2i", 0.3414, 0.5296, 0.8413], ["H", "2i", 0.3438, 0.2434, 0.964], ["H", "2i", 0.3423, 0.4842, 0.3435], ["H", "2i", 0.5155, 0.8172, 0.2955], ["O", "2i", 0.432, 0.1271, 0.1688], ["N", "2i", 0.0073, 0.8169, 0.8546], ["Cl", "2i", 0.3073, 0.7254, 0.5355]], "relaxed_in": "r²SCAN+rVV10", "starting_structure": "a measured one from the Crystallography Open Database"}, "values": {"refractive_index_at_long_wavelengths": 1.74, "electronic_permittivity": 3.03, "refractive_index_at_589_nm": 1.78, "refractive_index_at_589_nm_by_polarisation": {"at 51° from b": 1.63, "at 30° from a": 1.79, "at 39° from b": 1.92}, "birefringence_at_long_wavelengths": 0.241, "birefringence_at_589_nm": 0.288, "abbe_number": 25, "onset_of_direct_absorption_at_1_per_μm_eV": 4.49, "onset_above_band_gap_eV": 0.19, "onset_of_direct_absorption_at_10_per_μm_eV": 4.5, "direct_absorption_at_589_nm_per_μm": 0, "efficiency_of_an_ideal_solar_cell_0.5_μm_thick_by_direct_absorption_percent": 0.0}, "ground_state": {"method": "r²SCAN+rVV10", "program": "dft", "energy_above_hull_meV_per_atom": 190, "magnetic_order": "none"}, "notes_on_the_results": {"notes": ["Every transition is moved up by 0.79 eV, which makes the least direct gap 4.49 eV, as in HSE06. The band gap in HSE06 is 4.30 eV, and without phonons nothing is absorbed between the two.", "The transition across r²SCAN+rVV10's least direct gap, at the zone-boundary point k = (0, 0, 0.5), is allowed: its Kane energy 2|p|²/m is 1.82 eV, as a mean over polarisations.", "Some polarisation reaches 1 per μm at 4.49 eV, and at 5.43 eV all of them do, a spread of 0.95 eV. The first polarisation lies at 39° from b and the last at 27° from b, 65° apart.", "Up to 11 eV, the mean ε₂, smoothed by 0.1 eV, has 5 peaks, of which the lowest in energy and the most prominent are 4.2 at 4.7 eV, 1.8 at 6.3 eV, 1.6 at 7.3 eV and 2.8 at 10.6 eV.", "The remaining notes are on the crystal's structure and ground state.", "Its volume ends 6% smaller than in the measured structure from which it began. The calculation leaves out thermal and zero-point expansion."]}, "run_times": {"this_property": ["HSE06 single point with band energies (38 atoms, 18 k-points, bands at 7 k-points): 16 s on 16 vCPUs (AMD EPYC).", "r²SCAN+rVV10 single point with independent-particle optics (38 atoms, 64 k-points, 143 bands, k·p interpolation between the k-points): 43 s on 16 vCPUs (Intel Xeon).", "r²SCAN+rVV10 single point with independent-particle optics (38 atoms, 64 k-points, 1 k-point for the optics, 56 empty bands): 23 s on 16 vCPUs (AMD EPYC).", "Together these used 22 vCPU-minutes."]}}